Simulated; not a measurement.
{"formula": "Cu2Au2Ga", "space_group": "Cmc2_1", "property": "relaxed structure and formation energy", "method": {"name": "r²SCAN", "program": "dft", "known_error": "On alloys and other crystals with few anions or none in our tests, it missed measured formation enthalpies by 0.05 eV per atom and volumes by 1.5% on average. Its competing phases and elements may have used any of our builds. Put on one zero, their energies agreed within 0.13 meV per atom in nine of ten, but about one magnetic run in fifty ended in another state."}, "notes": ["A learned potential took the relaxation's first steps, and DFT finished it. No distortion of lower symmetry was looked for, except any that an order of spins or orbitals brings, so the crystal may be unstable against one.", "The values with spin–orbit coupling rest on a further run, with no atom moved. All the others leave it out.", "The hull is built from a list of measured and predicted phases of these elements, in the same method. Most of those were relaxed by a learned potential and then loosely by DFT, which in a few left the potential's cell as it was.", "In our tests the cohesive energies of 22 transition metals missed by 0.4 eV per atom on average, and a compound carries its elements' errors in proportion.", "The states at the Fermi level are averaged over about 0.1 eV.", "A label such as Cu1 counts that element's sites, in the structure's order.", "The formation energy is relative to fcc Cu, fcc Au and α-Ga."], "values": {"formation_energy_eV_per_atom": -0.05, "energy_above_hull_meV_per_atom": 65, "cohesive_energy_eV_per_atom": 3.54, "band_gap_eV": 0.0, "states_at_fermi_level_per_eV_per_atom": 0.28, "unenhanced_sommerfeld_coefficient_mJ_per_K2_per_mol_of_atoms": 0.65, "density_g_per_cm3": 13.19, "volume_Å3_per_atom": 14.88, "magnetic_order": "none", "formation_energy_with_spin_orbit_eV_per_atom": -0.06, "band_gap_with_spin_orbit_eV": 0.0, "states_at_fermi_level_with_spin_orbit_per_eV_per_atom": 0.28, "dimensions_of_bonding": 3, "is_polar": true, "nearest_neighbours_Å": {"Cu–Cu": 2.52, "Cu–Ga": 2.55, "Cu–Au": 2.56}, "neighbours": {"Cu1": "2 Cu at 2.52 Å, 3 Ga (1 at 2.65, 1 at 2.75 and 1 at 3.11 Å) and 7 Au at 2.73 to 2.94 Å", "Cu2": "2 Cu at 2.52 Å, 2 Ga at 2.55 Å and 5 Au at 2.56 to 2.77 Å", "Au1": "7 Cu at 2.56 to 2.94 Å, 3 Ga (2 at 2.76 and 1 at 2.93 Å) and 1 Au at 2.83 Å", "Au2": "5 Cu (1 at 2.60, 2 at 2.80 and 2 at 2.87 Å), 3 Au (2 at 2.71 and 1 at 2.83 Å) and 4 Ga (2 at 2.77 and 2 at 2.88 Å) [cuboctahedron]", "Ga": "5 Cu (4 at 2.55 to 2.75 and 1 at 3.11 Å) and 7 Au at 2.76 to 2.93 Å"}, "shortest_distances_of_other_pairs_Å": {"Ga–Ga": 3.88}, "lowest_mixture_of_other_formulas": [{"formula": "Cu3Au", "space_group": "Pm-3m", "share_of_atoms": 0.4, "formation_energy_eV_per_atom": -0.041, "structure_is_from": "the Materials Project"}, {"formula": "AuGa", "space_group": "Pnma", "share_of_atoms": 0.4, "formation_energy_eV_per_atom": -0.219, "structure_is_from": "the Materials Project"}, {"formula": "CuAu", "space_group": "P4/mmm", "share_of_atoms": 0.2, "formation_energy_eV_per_atom": -0.055, "structure_is_from": "the Materials Project"}], "energy_above_that_mixture_meV_per_atom": 65}, "structure": {"cell": {"a": 3.881, "b": 14.207, "c": 5.396}, "sites": [["Cu", "4a", 0, 0.1101, 0], ["Cu", "4a", 0, 0.324, 0.2584], ["Au", "4a", 0, 0.2938, 0.7514], ["Au", "4a", 0, 0.493, 0.7579], ["Ga", "4a", 0, 0.109, 0.509]], "relaxed_in": "r²SCAN", "before_relaxation": {"source": "a calculated one from the Alexandria database", "space_group": "Cmc2_1", "cell": {"a": 3.956, "b": 14.361, "c": 5.455}, "sites": [["Cu", "4a", 0, 0.1106, 0], ["Cu", "4a", 0, 0.3235, 0.2578], ["Au", "4a", 0, 0.2936, 0.7518], ["Au", "4a", 0, 0.493, 0.7545], ["Ga", "4a", 0, 0.1084, 0.507]]}}, "notes_on_the_results": {"notes": ["Another structure of this formula, one from Alexandria in space group C2/c, lies 43 meV per atom below the crystal. That structure has a formation energy of −0.093 eV per atom and 14.6 Å³ per atom, and is listed with 10 atoms in its primitive cell. On its own mesh of k-points, that structure's gap is zero in r²SCAN.", "No lower state came from starting with parallel spins."]}, "run_times": {"relaxation_and_ground_state": ["The learned potential PET-MAD, first guess at the structure, which DFT may not use (10 atoms): 12 s on 4 vCPUs (AMD EPYC).", "r²SCAN single point, 5 runs (10 atoms): from 22 s (216 k-points, light settings) to 68 s (640 k-points) on 4 vCPUs (Intel Xeon), summing to 3.4 min.", "r²SCAN relaxation, 2 runs (10 atoms): 18 s (288 k-points, 6 steps) and 26 s (640 k-points, 4 steps) on 16 vCPUs (Intel Xeon).", "r²SCAN single point with band energies (10 atoms, 320 k-points, bands at 284 k-points): 35 s on 16 vCPUs (Intel Xeon).", "r²SCAN single point with density of states (10 atoms, 144 k-points, 1,152-point k-mesh for the density of states): 24 s on 16 vCPUs (Intel Xeon).", "r²SCAN+SOC single point with density of states (10 atoms, 144 k-points, 1,152-point k-mesh for the density of states): 1.7 min on 16 vCPUs (Intel Xeon).", "Together these used 68 vCPU-minutes."]}}